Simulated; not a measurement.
{"formula": "Sr4WN4Cl2", "space_group": "P2_1/m", "property": "relaxed structure and formation energy", "method": {"name": "r²SCAN", "program": "dft", "known_error": "On compounds other than oxides and halides in our tests, it missed measured formation enthalpies by 0.06 eV per atom and volumes by 1.6% on average. Its competing phases and elements may have used any of our builds. Put on one zero, their energies agreed within 0.13 meV per atom in nine of ten, but about one magnetic run in fifty ended in another state."}, "notes": ["A learned potential took the relaxation's first steps, and DFT finished it. No distortion of lower symmetry was looked for, except any that an order of spins or orbitals brings, so the crystal may be unstable against one.", "The values with spin–orbit coupling rest on a further run, with no atom moved. All the others leave it out.", "The hull is built from a list of measured and predicted phases of these elements, in the same method. Most of those were relaxed by a learned potential and then loosely by DFT, which in a few left the potential's cell as it was.", "In our tests the cohesive energies of 22 transition metals missed by 0.4 eV per atom on average, and a compound carries its elements' errors in proportion.", "A label such as Sr1 counts that element's sites, in the structure's order.", "The formation energy is relative to fcc Sr (ferromagnetic in r²SCAN, unlike the real metal; the moments lower that metal by about 8 meV per Sr atom), bcc W, N₂ molecules and Cl₂ molecules.", "Our list of phases has no other structure of this formula, so none was compared.", "The gap in r²SCAN is typically 20 to 30% too narrow, by our tests."], "values": {"formation_energy_eV_per_atom": -1.644, "energy_above_hull_meV_per_atom": 0, "cohesive_energy_eV_per_atom": 5.0, "band_gap_eV": 2.69, "gap_is_direct": true, "least_direct_gap_eV": 2.69, "density_g_per_cm3": 4.53, "volume_Å3_per_atom": 22.02, "magnetic_order": "none", "formation_energy_with_spin_orbit_eV_per_atom": -1.64, "band_gap_with_spin_orbit_eV": 2.69, "least_direct_gap_with_spin_orbit_eV": 2.69, "dimensions_of_bonding": 3, "is_polar": false, "nearest_neighbours_Å": {"W–N": 1.86, "Sr–N": 2.49, "Sr–Cl": 2.96}, "neighbours": {"Sr1": "6 N (2 at 2.64, 2 at 2.94 and 2 at 3.15 Å), 2 Cl at 3.06 and 3.26 Å and 1 W at 3.25 Å [1 more N at 3.59 Å]", "Sr2": "4 N (2 at 2.52 and 2 at 2.53 Å) and 2 Cl at 3.25 Å", "Sr3": "6 N (2 at 2.63, 2 at 2.96 and 2 at 3.15 Å, the nearest two 68° apart), 2 Cl at 3.02 and 3.40 Å and 1 W at 3.24 Å [1 more N at 3.55 Å]", "Sr4": "2 N at 2.49 and 2.53 Å (73° apart) and 4 Cl (1 at 2.96, 2 at 2.99 and 1 at 3.06 Å) [SrN₂Cl₄ octahedron, angles 73 to 115°]", "W": "4 N (2 at 1.86 and 2 at 1.87 Å) [WN₄ tetrahedron]", "N1 and N2": "1 W at 1.86 Å and 4 Sr (2 at 2.49 to 2.53 and 2 at 3.15 Å)", "N3": "1 W at 1.87 Å and 5 Sr at 2.53 to 2.96 Å", "Cl1": "5 Sr at 2.99 to 3.40 Å", "Cl2": "5 Sr at 2.96 to 3.25 Å"}, "shortest_distances_of_other_pairs_Å": {"Sr–W": 3.14, "Sr–Sr": 3.57}, "lowest_mixture_of_other_formulas": [{"formula": "Sr3WN4", "space_group": "C2/c", "share_of_atoms": 0.727, "formation_energy_eV_per_atom": -1.183, "structure_is_by_analogy": true}, {"formula": "SrCl2", "space_group": "Fm-3m", "share_of_atoms": 0.273, "formation_energy_eV_per_atom": -2.853, "structure_is_from": "the Materials Project"}], "energy_above_that_mixture_meV_per_atom": -5}, "structure": {"cell": {"a": 7.997, "b": 5.956, "c": 10.282, "beta": 98.41}, "sites": [["Sr", "2e", 0.0026, 0.25, 0.3762], ["Sr", "2e", 0.2862, 0.25, 0.7016], ["Sr", "2e", 0.4497, 0.25, 0.3775], ["Sr", "2e", 0.8205, 0.25, 0.9188], ["W", "2e", 0.7709, 0.25, 0.6103], ["N", "2e", 0.6041, 0.25, 0.7189], ["N", "2e", 0.9759, 0.25, 0.7213], ["N", "4f", 0.2488, 0.0015, 0.4995], ["Cl", "2e", 0.1594, 0.25, 0.1007], ["Cl", "2e", 0.6835, 0.25, 0.1713]], "relaxed_in": "r²SCAN", "before_relaxation": {"source": "a guess, made by putting other elements into another crystal's structure, and relaxing or resizing it with learned potentials", "space_group": "P2_1/m", "cell": {"a": 8.012, "b": 5.951, "c": 10.301, "beta": 97.99}, "sites": [["Sr", "2e", 0.004, 0.25, 0.3796], ["Sr", "2e", 0.2859, 0.25, 0.7026], ["Sr", "2e", 0.4526, 0.25, 0.3785], ["Sr", "2e", 0.8204, 0.25, 0.9171], ["W", "2e", 0.7687, 0.25, 0.6093], ["N", "2e", 0.6027, 0.25, 0.7187], ["N", "2e", 0.9746, 0.25, 0.7163], ["N", "4f", 0.2512, 0.0011, 0.5006], ["Cl", "2e", 0.1564, 0.25, 0.0987], ["Cl", "2e", 0.6855, 0.25, 0.1701]]}}, "notes_on_the_results": {"notes": ["Through its 2 to 6 N and 2 to 4 Cl, each Sr shares faces with 0 to 4 Sr, edges with 2 to 7 Sr and 0 to 3 W, and corners with 6 to 8 Sr and 0 to 4 W. Through its 4 N, W shares edges with 7 Sr, and corners with 4 Sr.", "The relaxed crystal is itself among the listed phases, one built by analogy with a form of Ba₄WN₄Cl₂.", "No moments survive from a start with parallel spins.", "The band gap is direct, at Γ. The valence bands are as high at the zone-boundary point k = (0, 0, 0.5), to within 0.01 eV. Here k is in the reciprocal axes of the conventional cell."]}, "run_times": {"relaxation_and_ground_state": ["The learned potential PET-MAD, first guess at the structure, which DFT may not use (22 atoms): 15 s on 4 vCPUs (AMD EPYC).", "r²SCAN single point, 2 runs (22 atoms): 5 s (24 k-points, spin-polarised) and 7 s (80 k-points) on 16 vCPUs (AMD EPYC).", "r²SCAN single point (22 atoms, 18 k-points): 20 s on 4 vCPUs (Intel Xeon).", "r²SCAN relaxation (22 atoms, 24 k-points, 6 steps): 17 s on 16 vCPUs (Intel Xeon).", "r²SCAN single point with band energies, 2 runs (22 atoms, 24 k-points): 5 s (bands at 20 k-points) and 22 s (bands at 72 k-points) on 16 vCPUs.", "r²SCAN+SOC single point with band energies (22 atoms, 18 k-points, bands at 13 k-points): 18 s on 16 vCPUs (AMD EPYC).", "Together these used 22 vCPU-minutes."]}}